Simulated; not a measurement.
{"formula": "VRuAs", "space_group": "P-62m", "property": "relaxed structure and formation energy", "method": {"name": "r²SCAN", "program": "dft", "known_error": "On magnetic metals in our tests, it missed measured formation enthalpies by 0.08 eV per atom and volumes by 2% on average. Its competing phases and elements may have used any of our builds. Put on one zero, their energies agreed within 0.13 meV per atom in nine of ten, but about one magnetic run in fifty ended in another state."}, "notes": ["A learned potential took the relaxation's first steps, and DFT finished it. No distortion of lower symmetry was looked for, except any that an order of spins or orbitals brings, so the crystal may be unstable against one.", "The hull is built from a list of measured and predicted phases of these elements, in the same method. Most of those were relaxed by a learned potential and then loosely by DFT, which in a few left the potential's cell as it was.", "In our tests the cohesive energies of 22 transition metals missed by 0.4 eV per atom on average, and a compound carries its elements' errors in proportion.", "The states at the Fermi level are averaged over about 0.1 eV.", "A label such as As1 counts that element's sites, in the structure's order.", "The formation energy is relative to bcc V, hcp Ru and black As (not its usual form).", "A non-collinear magnetic order, of which none was calculated, may be lower.", "r²SCAN can give a metal moments that are too large, or that the real one lacks, and can choose the wrong order.", "r²SCAN's large moments on V made several metals' volumes over 5% too large in our tests."], "caution": "Some of these results are doubtful; see the notes after them.", "structure": {"cell": {"a": 6.341, "c": 3.779}, "sites": [["V", "3f", 0.4114, 0, 0], ["Ru", "3g", 0.7491, 0, 0.5], ["As", "1a", 0, 0, 0], ["As", "2d", "1/3", "2/3", 0.5]], "relaxed_in": "r²SCAN", "before_relaxation": {"source": "a calculated one from the Open Quantum Materials Database", "space_group": "P-62m", "cell": {"a": 6.346, "c": 3.776}, "sites": [["V", "3f", 0.4128, 0, 0], ["Ru", "3g", 0.7466, 0, 0.5], ["As", "1a", 0, 0, 0], ["As", "2d", "1/3", "2/3", 0.5]]}}, "values": {"formation_energy_eV_per_atom": -0.435, "energy_above_hull_meV_per_atom": 30, "cohesive_energy_eV_per_atom": 5.05, "band_gap_eV": 0.0, "states_at_fermi_level_per_eV_per_atom": 0.55, "unenhanced_sommerfeld_coefficient_mJ_per_K2_per_mol_of_atoms": 1.3, "density_g_per_cm3": 8.59, "volume_Å3_per_atom": 14.62, "magnetic_order": "antiferromagnetic", "kind_of_order_is_decided_in_this_method": true, "net_moment_μB_per_formula_unit": 0.0, "dimensions_of_bonding": 3, "is_polar": false, "nearest_neighbours_Å": {"Ru–As": 2.42, "V–As": 2.61}, "neighbours": {"V": "5 As (1 at 2.61 and 4 at 2.69 Å), 6 Ru (2 at 2.86 and 4 at 2.96 Å) and 4 V at 3.32 Å", "Ru": "4 As (2 at 2.42 and 2 at 2.47 Å), 2 Ru at 2.76 Å and 6 V (2 at 2.86 and 4 at 2.96 Å) [RuAs₄ tetrahedron, angles 98 to 115°]", "As1": "6 Ru at 2.47 Å and 3 V at 2.61 Å [AsRu₆V₃ tricapped trigonal prism]", "As2": "3 Ru at 2.42 Å and 6 V at 2.69 Å [AsRu₃V₆ tricapped trigonal prism]"}, "lowest_mixture_of_other_formulas": [{"formula": "V2Ru5As", "space_group": "Pbam", "share_of_atoms": 0.485, "formation_energy_eV_per_atom": -0.295, "structure_is_by_analogy": true}, {"formula": "VAs", "space_group": "Cmcm", "share_of_atoms": 0.424, "formation_energy_eV_per_atom": -0.658, "structure_is_from": "the Materials Project"}, {"formula": "RuAs2", "space_group": "Pnnm", "share_of_atoms": 0.091, "formation_energy_eV_per_atom": -0.451, "structure_is_from": "the Materials Project"}], "energy_above_that_mixture_meV_per_atom": 29}, "notes_on_the_results": {"notes": ["Through its 5 As, V shares edges with 6 V and 6 Ru, and corners with 10 V (V–As–V 120 to 138°) and 6 Ru. Through its 4 As, Ru shares edges with 6 V and 2 Ru, and corners with 6 V and 10 Ru (Ru–As–Ru 100 to 142°).", "The crystal lies 30 meV per atom above another structure of this formula, one from OQMD in space group F-43m. That structure has a formation energy of −0.464 eV per atom and 15.8 Å³ per atom, and is listed with 3 atoms in its primitive cell. On its own mesh of k-points, that structure's gap is 0.6 eV in r²SCAN (a full calculation, which looks between those k-points, may find it up to 1 eV narrower, or closed).", "The relaxed crystal is itself among the listed phases, one built by analogy with a form of MnRuAs.", "In its magnetic order, a distortion strains the crystal by up to 0.4% and shifts atoms by up to 0.03 Å, which is averaged out in the structure that is given."]}, "run_times": {"relaxation_and_ground_state": ["The learned potential PET-OMat, first guess at the structure, which DFT may not use (9 atoms): 9 s on 4 vCPUs (AMD EPYC).", "r²SCAN single point, 6 runs (9 atoms): from 14 s (396 k-points, light settings) to 53 s (832 k-points, spin-polarised) on 4 vCPUs (Intel Xeon), summing to 2.8 min.", "r²SCAN single point, 9 runs (18 atoms, spin-polarised): from 10 s (198 k-points, light settings) to 65 s (216 k-points, light settings) on 16 vCPUs, summing to 4.8 min.", "r²SCAN relaxation, 4 runs (spin-polarised): from 9 s (9 atoms, 360 k-points, 6 steps) to 39 s (18 atoms, 352 k-points, 4 steps) on 16 vCPUs (AMD EPYC), summing to 79 s.", "r²SCAN single point with band energies (18 atoms, 352 k-points, bands at 180 k-points, spin-polarised): 1.7 min on 16 vCPUs (Intel Xeon).", "Together these used 2.3 vCPU-hours."]}}